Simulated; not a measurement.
{"what": "The least recoil energy that knocks HfF₄ off a surface, as in sputtering and in the ion step of plasma atomic layer etching", "surface": "fluorinated monoclinic HfO₂(-111), with 18.3 F per nm², then modified (O replaced by 2 F: 3 in the cell, or 2.3 per nm²)", "kick": "It's given to the group HfF₄, led by its Hf, with ligands that it shared with its neighbours, along the outward normal. All its atoms get the same velocity, whereas a real collision usually hits one. Of a recoil of the Hf alone, only 70% would be the motion of the group as a whole, so its threshold could be quite different.", "series": "Other records change the material, its ending, the modifier, its coverage, the kicked atoms or the angle.", "method": "Born–Oppenheimer molecular dynamics in plane-wave PAW DFT, with r²SCAN in VASP, a cutoff of 400 eV and no dipole correction. It has Γ alone, Gaussian smearing of 0.08 eV, whose free energy it follows, and the PAW files F, Hf_pv and O.", "search": "The kicked atoms are given one common velocity, and the rest start still, at 0 K. Velocity Verlet moves them on VASP's forces, with no thermostat and a time step that keeps each move under about 0.1 Å. As bonds stretch, the electrons are solved again from spin-polarised starts, and a lower state is taken. A trial near the threshold then goes back to about where that state became the lower. The energy that it still gains is added to the outward motion of the kicked atoms and their ligands. A trial ends once the leading atom has turned back, or has come clear, with whatever it carries, by 2.5 Å more than the covalent radii's sum and at least 4 Å, or by 0.8 Å less once it's over the whole slab and pulled by under 0.2 eV/Å. One that does neither in 1.6 ps or 700 steps, or that nears the slab's next image, counts as not leaving. One that is clear counts as leaving if it has energy to spare. That is its kinetic energy along the normal, less the binding that remains and the numerical drift of the total energy, of which a hot molecule, or one with atoms that weren't kicked, is charged only its rise's share. The binding comes from the slab and the fragment calculated apart, each neutral and as it stands. Kicks are tried until one that takes it off and one that doesn't lie within 6%. That assumes that a stronger kick never does less, which can fail where the atom runs into others or can take them with it. Where that seemed likely, a weaker kick was tried too.", "limits": "This is one site and one direction, and counts only the first flight. What leaves is taken to be neutral, and the electrons stay in their lowest state that was found. Their total spin is free to change, which a real flight may be too quick for, and would then cost more. There are no vibrations, which would spread the threshold, and no spin–orbit coupling, which would lower it for a heavy open-shell atom. It isn't the ion energy at which sputtering begins, since an ion passes on only part of its energy, and that has to be turned outwards.", "check_against_measurements": "Three thresholds in r²SCAN were checked against electron-beam damage. A threshold's largest part is the energy to free an atom, which was checked by 24 elements' cohesive energies, without zero-point or spin–orbit terms. In r²SCAN those are a mean of 0.36 eV (6%) off, and the differences between elements 0.51 eV (25%), of which 94% have the right sign. The three thresholds meet the marks that were set beforehand, and those differences miss theirs, of 20%. Neither check has a surface of this sort, so it's unchecked.", "slab": "Hf₃₆F₅₄O₄₅, over 131 Å². The slab was cut from the bulk crystal, with 3 trilayers, of which the lowest is held. Some of the top layer's O were each exchanged for two F, at places that were sought with the learned potential PET-MAD and ranked in r²SCAN+rVV10. That layer is an oxyfluoride, with about a quarter of the F below the surface. Its back has the same ending, which is held too. The modified layer is the lowest, in r²SCAN+rVV10 in our DFT code, of those that learned potentials proposed after 9,015 trial structures. A plasma leaves a layer that is less ordered, and often thicker. A search found a rearranged form of the unmodified surface that r²SCAN+rVV10 puts 1.99 eV a cell lower, which wasn't used. Its lattice is r²SCAN+rVV10's, from our DFT code. Its free atoms were relaxed in r²SCAN in VASP, to a largest force of 0.04 eV/Å.", "threshold_in_r²SCAN": {"eV": 10.1, "between_eV": [9.877, 10.42], "found": "where the spare energy vanishes, by interpolation", "the_Hf_leaves_just_above_it_as": "HfF₄", "note": "After a kick of 9.877 eV, HfF₄ comes clear, but too slowly along the normal to get away. It then still has 1.2 eV of sideways motion, and wasn't followed further, so it might bounce off, and a kick under this threshold remove it in the end."}, "the_kicked_atoms": {"about": "In r²SCAN, before the kick. Bonds are judged by distance, up to 1.25 times the covalent radii's sum, but none is counted between a compound's cations, and only one for an H on a non-metal. Bader's charges scatter by about 0.1 e between like atoms.", "kicked_mass_Da": 254.5, "depth_of_the_Hf_under_the_highest_atom_Å": 1.52, "bonds_to_the_rest_Å": {"Hf–F": [2.13, 2.15, 2.36], "F–Hf": [2.04, 2.08]}, "bonds_within_the_group_Å": {"Hf–F": [1.86, 1.87, 2.08, 2.23]}, "Bader_charges_e": {"the_kicked_Hf": 2.77, "the_whole_group": 0.06, "mean_of_the_atoms_that_hold_it": {"F": -0.75, "Hf": 2.73}}, "the_slab's_gap_on_these_k_points_eV": 4.97}, "frozen_removal_energy": {"about": "The energy to take the kicked atoms far away with every atom frozen, theirs and the slab's, as single points on the r²SCAN structure. The slab and the free atoms are each neutral, and each the lowest that a few starting spins led to. The other methods start from r²SCAN's electronic states, and only rVV10 has long-range dispersion. Nothing relaxes, so it's more than a desorption energy.", "eV": {"r²SCAN": 10.63, "r²SCAN+rVV10": 10.98, "PBEsol": 10.01, "RPBE": 8.53, "HSE06": 10.35}, "the_methods": "agree that it costs energy", "spread_eV": 2.45, "spread_%_of_r²SCAN's": 23.1, "moments_in_r²SCAN_μB": {"free HfF₄": 0, "the slab that is left": 0.0}}, "trials_in_r²SCAN": [{"kick_eV": 8.395, "outcome": "the Hf turned back", "after_fs": 420, "steps_calculated": 156, "highest_rise_of_the_group's_centre_Å": 2.91, "drift_of_the_total_energy_%_of_the_kick": 9.9}, {"kick_eV": 9.877, "outcome": "HfF₄ comes clear, but would fall back", "kicked_atoms_that_the_Hf_left_behind": ["F"], "after_fs": 557, "steps_calculated": 215, "highest_rise_of_the_group's_centre_Å": 4.52, "binding_that_remains_eV": 0.08, "spare_eV": -0.12, "drift_of_the_total_energy_%_of_the_kick": 9.9}, {"kick_eV": 10.42, "outcome": "HfF₄ leaves", "kicked_atoms_that_the_Hf_left_behind": ["F"], "after_fs": 500, "steps_calculated": 199, "highest_rise_of_the_group's_centre_Å": 4.93, "binding_that_remains_eV": 0.03, "spare_eV": 0.18, "drift_of_the_total_energy_%_of_the_kick": 11.6}, {"kick_eV": 15.18, "outcome": "HfF₄ leaves", "after_fs": 166, "steps_calculated": 61, "highest_rise_of_the_group's_centre_Å": 4.04, "kinetic_energy_along_the_normal_eV": 5.47, "binding_that_remains_eV": 0.11, "spare_eV": 5.11, "drift_of_the_total_energy_%_of_the_kick": 2.2}], "the_slowest_flight_that_left": {"about": "In r²SCAN, after the kick of 10.42 eV. The rise, the kinetic energy and the pull are along the normal, for the centre of mass of the kicked atoms with any ligands that hung on them, less any that have broken away. Their moment is that within the PAW spheres, which hold only part of it.", "columns": ["fs", "rise_Å", "kinetic_energy_eV", "the_cell's_potential_energy_eV", "pull_back_eV_per_Å", "moment_μB"], "rows": [[20.04, 8.73, 1.51, 4.76, 0.0], [41.04, 1.04, 6.26, 3.18, 4.8, 0.0], [65.04, 1.52, 4.24, 4.46, 3.76, 0.0], [98.04, 2.04, 2.47, 6.27, 3.28, 0.0], [142.74, 2.52, 0.73, 5.83, 4.78, 0.0], [211.75, 3.0, 0.49, 6.18, 2.91, 0.0], [286.74, 3.51, 0.3, 4.86, 3.42, 0.0], [398.74, 4.01, 0.27, 6.6, -0.53, 0.0], [436.27, 4.5, 0.35, 6.16, -2.22, 0.0]], "hardest_pull_eV_per_Å": 5.06, "at_a_rise_of_Å": 0.77, "as_HfF₄_comes_clear": {"angle_from_the_normal_deg": 55, "kinetic_energy_of_its_sideways_motion_eV": 1.09, "kinetic_energy_of_its_rotation_and_vibration_eV": 1.77, "kinetic_energy_of_the_slab_eV": 2.1, "largest_move_of_an_atom_of_the_slab_Å": 2.39}}, "tests_of_the_method": {"The frozen removal energy in r²SCAN on a shifted 2×2 mesh": {"eV": 10.62, "difference_eV": -0.01, "difference_%": -0.1}}, "structure": {"about": "In Å, with atoms counted from 0.", "cell": [[11.87, 0.0, 0.0], [-4.945, 11.033, 0.0], [0.0, 0.0, 27.4]], "symbols": ["F", "F", "F", "F", "F", "F", "F", "F", "F", "F", "F", "F", "F", "F", "F", "F", "F", "F", "Hf", "Hf", "Hf", "O", "O", "O", "Hf", "Hf", "Hf", "Hf", "Hf", "Hf", "F", "F", "F", "Hf", "Hf", "Hf", "F", "F", "F", "O", "O", "O", "O", "O", "O", "O", "O", "O", "O", "O", "O", "O", "O", "O", "O", "O", "O", "Hf", "Hf", "Hf", "O", "O", "O", "Hf", "Hf", "Hf", "Hf", "Hf", "Hf", "O", "O", "O", "Hf", "Hf", "Hf", "O", "O", "O", "O", "O", "O", "O", "O", "O", "O", "O", "O", "O", "O", "O", "O", "F", "F", "F", "Hf", "Hf", "Hf", "F", "F", "F", "Hf", "Hf", "Hf", "Hf", "Hf", "Hf", "O", "Hf", "Hf", "Hf", "F", "F", "F", "F", "F", "F", "F", "F", "F", "F", "F", "F", "F", "F", "F", "F", "F", "F", "F", "F", "F", "F", "O", "F", "F"], "positions": [[-1.868, 9.308, 2.0], [3.736, 5.632, 2.0], [9.338, 1.95, 2.002], [0.893, 5.012, 2.549], [6.496, 1.331, 2.55], [7.156, 8.689, 2.55], [2.478, 2.904, 2.79], [3.136, 10.257, 2.793], [8.741, 6.584, 2.793], [-0.059, 2.375, 2.91], [6.208, 6.051, 2.912], [0.603, 9.726, 2.913], [7.902, 3.656, 3.112], [2.297, 7.333, 3.113], [-3.308, 11.009, 3.113], [10.588, 0.273, 3.436], [4.982, 3.952, 3.436], [-0.624, 7.63, 3.437], [-1.566, 9.832, 3.786], [9.644, 2.478, 3.787], [4.039, 6.155, 3.787], [4.238, 0.622, 3.831], [-1.368, 4.301, 3.831], [4.898, 7.978, 3.832], [0.721, 3.875, 4.045], [6.986, 7.552, 4.046], [6.326, 0.195, 4.047], [3.796, 2.488, 4.232], [4.457, 9.844, 4.234], [-1.809, 6.166, 4.234], [2.743, 4.551, 4.499], [8.348, 0.873, 4.5], [-2.862, 8.229, 4.502], [1.144, 7.705, 4.713], [6.749, 4.027, 4.713], [0.484, 0.349, 4.714], [1.806, 2.053, 4.871], [8.072, 5.729, 4.874], [2.467, 9.407, 4.875], [5.873, 2.157, 4.941], [0.267, 5.835, 4.941], [6.533, 9.512, 4.942], [-0.677, 2.062, 5.205], [5.588, 5.74, 5.205], [-0.017, 9.419, 5.206], [8.494, 3.226, 5.455], [2.889, 6.904, 5.455], [-2.716, 10.583, 5.456], [4.452, 10.245, 6.182], [3.818, 2.883, 6.177], [-1.799, 6.572, 6.168], [6.614, 0.171, 6.518], [1.003, 3.86, 6.513], [7.255, 7.559, 6.524], [0.866, 7.609, 6.794], [0.215, 0.274, 6.8], [6.479, 3.926, 6.809], [5.532, 1.939, 7.054], [6.141, 9.338, 7.082], [-0.099, 5.624, 7.035], [4.232, 0.408, 7.265], [4.875, 7.764, 7.299], [-1.387, 4.079, 7.256], [0.358, 9.636, 7.36], [5.966, 5.968, 7.328], [-0.298, 2.296, 7.35], [-2.664, 10.848, 7.461], [2.929, 7.167, 7.501], [8.532, 3.466, 7.494], [-1.585, 9.012, 7.546], [9.625, 1.667, 7.554], [4.03, 5.347, 7.548], [8.337, 0.096, 7.772], [2.741, 3.805, 7.754], [-2.891, 7.486, 7.737], [2.416, 9.16, 8.088], [1.816, 1.823, 8.023], [8.039, 5.525, 8.01], [7.239, 1.919, 8.32], [-3.982, 9.333, 8.285], [1.635, 5.614, 8.248], [5.106, 10.203, 8.643], [0.373, 9.971, 9.385], [-0.213, 2.609, 9.377], [6.006, 6.228, 9.375], [2.649, -0.099, 9.522], [8.907, 3.684, 9.557], [3.285, 7.218, 9.647], [3.054, 10.971, 9.905], [2.281, 3.732, 9.769], [-3.318, 7.436, 9.786], [0.099, 0.08, 10.054], [6.581, 3.8, 10.444], [0.755, 7.41, 9.753], [1.968, 8.987, 10.21], [7.863, 5.497, 10.121], [1.644, 1.785, 10.122], [3.478, 1.887, 11.024], [6.224, 8.759, 10.556], [-0.034, 4.991, 10.382], [0.889, 3.422, 13.869], [5.018, 10.679, 10.577], [-4.053, 11.036, 13.387], [-3.472, 9.378, 10.449], [7.638, 2.005, 10.663], [1.887, 5.662, 10.461], [9.731, 1.562, 10.84], [-1.407, 3.497, 10.913], [4.948, 7.011, 10.97], [-0.701, 10.97, 11.064], [-2.286, 5.45, 11.196], [3.9, 9.069, 11.277], [1.034, 9.845, 11.743], [0.523, 2.417, 11.761], [6.784, 6.189, 11.698], [8.566, 3.371, 11.955], [2.004, 7.335, 11.731], [5.712, 1.266, 10.515], [5.979, 10.678, 12.445], [7.448, 1.112, 12.325], [1.531, 4.741, 12.299], [4.877, 7.333, 12.828], [-0.885, 3.983, 12.837], [4.219, 0.063, 12.947], [2.436, 4.159, 14.627], [-3.967, 9.043, 12.406], [-1.574, 9.058, 11.114], [4.476, 2.818, 8.573], [-0.084, 3.87, 15.394], [3.844, 5.354, 11.234], [-1.228, 6.431, 8.547], [-3.474, 10.086, 14.882], [8.805, 11.176, 11.688], [-5.216, 12.564, 14.06], [2.042, 1.688, 13.821]], "held_atoms": [0, 1, 2, 3, 4, 5, 6, 7, 8, 9, 10, 11, 12, 13, 14, 15, 16, 17, 18, 19, 20, 21, 22, 23, 24, 25, 26, 27, 28, 29, 30, 31, 32, 33, 34, 35, 36, 37, 38, 39, 40, 41, 42, 43, 44, 45, 46, 47], "kicked_atoms": [100, 124, 128, 134, 133], "direction_of_the_kick": [0, 0, 1], "moves_of_over_0.2_Å_by_the_end_of_the_trial_at_10.42_eV": {"O 85": [-0.12, -0.03, 0.16], "O 87": [0.11, 0.11, -0.18], "O 90": [-0.17, 0.0, -0.12], "F 92": [-0.14, -0.04, -0.67], "Hf 94": [0.19, 0.06, -0.12], "F 97": [0.07, -0.18, 0.07], "F 99": [0.15, -0.07, -0.52], "Hf 100": [-1.98, -2.67, 5.17], "Hf 101": [0.02, 0.2, -0.06], "Hf 102": [-0.43, 0.83, -0.08], "Hf 103": [-0.14, -0.13, -0.09], "Hf 104": [-0.09, 0.07, -0.28], "Hf 105": [0.15, 0.06, -0.17], "O 106": [-0.16, 0.19, -0.06], "Hf 107": [0.08, 0.18, -0.31], "Hf 109": [0.07, -0.21, -0.17], "F 110": [0.09, 0.21, -0.3], "F 111": [0.1, 0.19, -0.16], "F 112": [-0.06, -0.2, -0.09], "F 113": [-1.91, 1.26, 0.68], "F 115": [-0.83, 0.5, -0.28], "F 116": [0.59, 0.03, -0.12], "F 117": [-0.07, -0.14, -0.34], "F 118": [-0.33, 0.21, 0.08], "F 119": [-0.18, -0.02, -0.26], "F 120": [-0.14, 0.39, -0.35], "F 121": [0.28, 0.49, -0.19], "F 122": [-2.35, -3.45, 6.73], "F 123": [-0.31, -0.22, -0.21], "F 124": [-2.58, -5.12, 4.76], "F 125": [0.13, 1.02, -0.17], "F 126": [-0.21, -0.07, 0.04], "F 128": [-1.39, -2.98, 1.88], "F 131": [0.46, 1.41, -0.46], "O 132": [-1.03, 1.82, 0.2], "F 133": [-0.4, 0.57, 0.35], "F 134": [-2.21, 0.53, 5.89]}}, "run_times": ["r²SCAN relaxation in VASP (135 atoms): 1,688 s on 32 vCPUs (AMD EPYC).", "single point in VASP (r²SCAN), 7 runs (130 to 135 atoms): 143 to 1,004 s each on 32 vCPUs (AMD EPYC, Intel Xeon).", "single points of a free atom or molecule in VASP, in several spin states (r²SCAN), 4 runs (5 atoms): 168 to 542 s each on 16 vCPUs (AMD EPYC, Intel Xeon).", "a leg of a r²SCAN trajectory in VASP, 18 runs (135 atoms): 1,498 to 5,346 s each on 32 vCPUs (AMD EPYC, Intel Xeon).", "single points in VASP (r²SCAN, r²SCAN+rVV10, PBEsol, RPBE), 2 runs (130 to 135 atoms): 400 to 415 s each on 32 vCPUs (Intel Xeon).", "single points of a free atom or molecule in VASP, in several spin states (r²SCAN, r²SCAN+rVV10, PBEsol, RPBE) (5 atoms): 197 s on 16 vCPUs (AMD EPYC).", "r²SCAN single point in VASP, with Bader's charges by critic2 (135 atoms): 216 s on 32 vCPUs (Intel Xeon).", "single points in VASP (r²SCAN, HSE06), 2 runs (130 to 135 atoms): 1,379 to 1,444 s each on 32 vCPUs (AMD EPYC).", "single points of a free atom or molecule in VASP, in several spin states (r²SCAN, HSE06) (5 atoms): 278 s on 16 vCPUs (Intel Xeon)."]}